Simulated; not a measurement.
{"material": "amorphous SiO₂/largely crystalline HfO₂ with an oxide layer of 75% La and 25% Ga", "family": "dipole layers between amorphous silica and largely crystalline hafnia", "design": {"dopant": "La", "codopant": "Ga", "share": 25}, "added_cations_1e14_per_cm2": {"Ga": 1.81, "La": 5.44}, "method": "Learned potentials made this structure. NEP89 quenched the two films, and PET-MAD relaxed them, and then, with every mass set to 25 u, melted the middle of the stack at 5000 K, held it at 3200 K for 4.5 ps, cooled it to 1400 K in 9 ps and then to 100 K, and relaxed it. r²SCAN at 500 eV (PAW, Γ point, dipole correction) then relaxed it for up to 12 steps, towards 0.12 eV/Å. Atoms tagged 0 stayed where the potentials put them, and those tagged 2 moved as one body. The undoped stacks' and crystalline oxides' values were calculated beforehand in the DFT code, with the same PAW files. A threshold shift is the vacuum step of a blank, which is the same stack with a layer of HfO₂, less this stack's.", "check_against_measurements": "This method missed its check: for six elements, differences between mean shifts were 0.32 V off, where 0.25 was allowed and predicting no change gives 0.44. That supports a large change's direction, and not its size. The other quantities are unchecked. No measured shift was compared for Ga.", "limits": "There is no silicon channel, gate metal or fixed charge, and the layer was put at the interface by hand. The potentials have no explicit long-range electrostatics. PET-MAD's energies favour large dipoles more than r²SCAN's do, so it probably exaggerates differences between layers. The slab's free faces can set its gap. The melt's height is fixed by an assumed volume for each oxide, which the added thickness mostly repeats.", "note": "This is one small glass. Its step scatters from glass to glass by 0.6 to 1.2 V, depending on the layer, so only the mean of many is a prediction. A state's shares are as the DFT code divides it among the atoms, and another division would give other shares.", "zero_of_the_shifts": "The blank only adds HfO₂ to HfO₂, which should shift nothing, yet its vacuum step lies 0.26 ± 0.05 V from that of the stack with no layer, for an unknown cause. So the zero of these shifts is unsure by about that much, and those from the blank were mostly more negative than the measured ones.", "threshold_shift_of_all_cells_V": {"mean": -0.557, "standard_error": 0.062, "cells": 128, "mean_from_the_stack_with_no_layer": -0.292}, "r2SCAN": {"vacuum_step_hafnia_less_silica_eV": -1.118, "slab_gap_eV": 4.1, "highest_filled_state_shares": {"Si": 0.01, "O": 0.95, "Hf": 0.01, "La": 0.02, "Ga": 0.01}, "lowest_empty_state_shares": {"Si": 0.3, "O": 0.59, "Hf": 0.03, "La": 0.05, "Ga": 0.03}, "threshold_shift_V": -0.904, "largest_force_left_eV_per_angstrom": 0.103, "dopants": {"Ga": {"effective_coordination_number": 4.22, "oxygen_bond_angstrom": 1.881, "share_of_its_oxygens_on_Si": 0.75, "share_of_its_oxygens_on_Hf": 0.25}, "La": {"effective_coordination_number": 6.32, "oxygen_bond_angstrom": 2.49, "share_of_its_oxygens_on_Si": 0.33, "share_of_its_oxygens_on_Hf": 0.63}}, "Si_O_Si_bridges": 41, "oxygens_on_one_Si": 13, "O_O_bonds": 0}, "structure_from_the_learned_potentials": {"cell_angstrom": [10.5, 10.5, 29.0], "elements": "Si O Si O Si O Si Si O O O Si O Si O O O Si O O O O Si O Si O O O O Si O O O O O O Si Si Si Si Si O O O O O Si O O O O O O O O O Si O O O Si Si O O O Si O Si O O Si Si O O Hf Hf O O Hf O Hf O O O O Hf Hf O Hf O Hf O O Hf O O O O O Hf O Hf O O O O Hf O O O O Hf O O Hf O O Hf Hf O O Hf O Hf Hf O Hf O O O Hf O O O Hf O O O O O O Hf Hf O O O O La O O O Ga O O O La La O O La O La Ga La", "tags": "01010000111111011111110110011001001011101000011110000010000101001101001012122112212112211222111221112121111122121111221112221212122122122212122211111111111111111111", "positions_angstrom": [[3.743, 9.258, 7.233], [5.477, 2.595, 10.94], [0.996, 9.025, 6.391], [3.022, 1.614, 10.464], [5.669, 6.847, 7.399], [3.729, 0.395, 7.446], [1.188, 6.043, 6.072], [9.689, 3.949, 5.84], [6.368, 10.175, 11.327], [3.972, 6.104, 17.957], [7.367, 5.687, 10.928], [8.72, 1.476, 9.286], [1.504, 7.483, 10.281], [3.092, 4.521, 12.079], [6.398, 7.084, 8.824], [7.644, 6.178, 13.754], [4.396, 3.974, 12.905], [7.764, 5.234, 12.452], [0.219, 4.627, 9.912], [9.217, 0.559, 10.568], [6.986, 3.836, 12.837], [1.009, 0.534, 12.328], [3.985, 4.706, 6.193], [9.293, 4.667, 12.165], [2.348, 0.444, 11.354], [5.349, 4.508, 5.267], [6.988, 3.467, 7.101], [8.667, 3.001, 9.93], [3.528, 7.678, 15.967], [10.188, 5.199, 8.506], [9.614, 4.097, 7.468], [9.175, 1.205, 13.282], [8.946, 6.193, 8.79], [3.477, 3.138, 6.431], [3.122, 6.17, 11.951], [4.702, 2.614, 8.513], [5.631, 3.015, 12.488], [7.131, 8.794, 11.682], [4.133, 2.728, 10.039], [4.295, 1.884, 7.129], [9.756, 3.767, 10.88], [2.595, 9.152, 6.083], [4.532, 5.652, 7.443], [8.241, 4.316, 5.135], [0.747, 9.041, 8.002], [3.373, 4.091, 10.506], [3.064, 6.232, 16.504], [8.068, 8.162, 10.486], [1.667, 8.198, 12.971], [8.18, 1.117, 6.097], [0.695, 7.567, 5.724], [9.844, 1.242, 8.106], [0.072, 10.287, 5.903], [0.232, 5.026, 5.254], [1.715, 10.0, 10.223], [2.716, 5.594, 5.668], [6.854, 4.629, 5.949], [5.634, 1.477, 6.316], [7.288, 1.22, 8.507], [5.78, 1.688, 13.384], [9.772, 1.103, 6.455], [9.989, 1.075, 11.921], [5.046, 8.304, 6.896], [3.22, 8.6, 8.626], [9.655, 7.577, 15.824], [7.71, 6.76, 9.732], [6.85, 6.189, 6.459], [1.743, 8.756, 9.246], [0.929, 5.877, 7.683], [10.278, 2.436, 5.656], [2.069, 7.317, 11.776], [7.044, 1.832, 7.011], [4.328, 3.018, 18.189], [3.115, 2.998, 21.852], [8.307, 6.119, 15.902], [1.867, 6.49, 23.439], [5.97, 4.745, 23.863], [4.115, 10.352, 17.819], [3.082, 10.141, 19.618], [0.72, 4.741, 23.865], [1.867, 2.992, 23.439], [4.326, 1.298, 20.203], [8.365, 2.992, 21.853], [5.127, 9.39, 14.232], [9.402, 6.226, 17.938], [9.778, 8.24, 22.335], [7.117, 2.993, 23.439], [1.458, 6.143, 16.801], [2.966, 2.916, 19.726], [0.722, 8.241, 23.859], [4.529, 8.244, 22.334], [5.644, 9.994, 22.049], [6.588, 10.432, 19.084], [0.544, 4.868, 18.417], [7.916, 9.002, 13.133], [0.722, 1.243, 23.862], [8.364, 6.496, 21.852], [1.21, 6.88, 19.11], [6.919, 2.818, 18.363], [5.678, 1.197, 17.842], [3.163, 4.746, 23.811], [8.412, 6.517, 19.728], [0.393, 6.489, 22.049], [1.814, 1.323, 19.621], [3.97, 8.246, 20.046], [1.554, 9.431, 18.579], [8.342, 9.797, 19.638], [9.499, 8.182, 20.267], [0.395, 2.993, 22.048], [3.113, 9.992, 21.851], [3.473, 4.922, 15.647], [9.78, 4.741, 22.336], [9.688, 4.783, 20.207], [1.858, 4.617, 19.942], [3.365, 3.051, 16.257], [5.192, 2.322, 16.03], [8.414, 1.246, 23.81], [1.866, 9.991, 23.436], [0.354, 8.087, 17.53], [0.851, 9.504, 16.059], [1.793, 4.112, 12.88], [9.78, 1.243, 22.335], [5.971, 1.243, 23.864], [7.115, 6.494, 23.438], [5.723, 4.568, 18.511], [3.164, 8.243, 23.809], [2.987, 6.42, 19.805], [3.163, 1.244, 23.804], [9.792, 3.25, 18.202], [8.411, 4.744, 23.807], [4.529, 4.744, 22.335], [9.191, 1.19, 20.03], [8.414, 8.243, 23.811], [8.363, 9.994, 21.853], [8.484, 3.114, 19.663], [5.643, 2.993, 22.05], [3.114, 6.493, 21.852], [5.972, 8.246, 23.862], [6.903, 0.398, 16.454], [0.391, 9.992, 22.049], [7.121, 7.879, 19.147], [4.531, 1.243, 22.333], [7.117, 9.993, 23.44], [5.643, 6.495, 22.048], [0.065, 2.58, 11.58], [1.879, 3.357, 17.701], [9.019, 4.334, 15.31], [7.434, 2.421, 15.273], [6.684, 5.546, 17.082], [3.46, 10.437, 12.394], [4.41, 4.802, 20.179], [6.407, 7.968, 13.944], [6.984, 7.837, 15.68], [2.114, 1.799, 15.374], [7.164, 4.863, 19.839], [0.27, 3.022, 14.259], [0.467, 1.079, 17.628], [9.547, 1.486, 15.836], [9.362, 9.543, 17.907], [2.694, 9.586, 14.719], [5.977, 7.719, 12.161], [8.88, 9.725, 15.251], [5.297, 0.004, 12.765], [5.582, 8.35, 17.488]]}, "structure_after_r2SCAN": {"cell_angstrom": [10.5, 10.5, 29.0], "elements": "Si O Si O Si O Si Si O O O Si O Si O O O Si O O O O Si O Si O O O O Si O O O O O O Si Si Si Si Si O O O O O Si O O O O O O O O O Si O O O Si Si O O O Si O Si O O Si Si O O Hf Hf O O Hf O Hf O O O O Hf Hf O Hf O Hf O O Hf O O O O O Hf O Hf O O O O Hf O O O O Hf O O Hf O O Hf Hf O O Hf O Hf Hf O Hf O O O Hf O O O Hf O O O O O O Hf Hf O O O O La O O O Ga O O O La La O O La O La Ga La", "tags": "01010000111111011111110110011001001011101000011110000010000101001101001012122112212112211222111221112121111122121111221112221212122122122212122211111111111111111111", "positions_angstrom": [[3.743, 9.258, 7.233], [5.56, 2.667, 10.85], [0.996, 9.025, 6.391], [3.06, 1.72, 10.543], [5.669, 6.847, 7.399], [3.729, 0.395, 7.446], [1.188, 6.043, 6.072], [9.689, 3.949, 5.84], [6.497, 10.216, 11.2], [4.255, 5.938, 17.706], [7.394, 5.686, 10.891], [8.724, 1.462, 9.283], [1.492, 7.569, 10.316], [3.196, 4.625, 11.978], [6.398, 7.084, 8.824], [7.781, 6.18, 13.65], [4.489, 4.046, 12.796], [7.861, 5.208, 12.374], [0.281, 4.604, 9.866], [9.265, 0.529, 10.53], [7.073, 3.826, 12.779], [1.061, 0.512, 12.306], [3.985, 4.706, 6.193], [9.376, 4.649, 12.085], [2.409, 0.467, 11.329], [5.349, 4.508, 5.267], [6.988, 3.467, 7.101], [8.704, 2.982, 9.927], [3.818, 7.567, 15.777], [10.188, 5.199, 8.506], [9.614, 4.097, 7.468], [9.19, 1.268, 13.174], [8.946, 6.193, 8.79], [3.477, 3.138, 6.431], [3.231, 6.273, 11.884], [4.702, 2.614, 8.513], [5.699, 3.049, 12.404], [7.26, 8.84, 11.57], [4.171, 2.791, 10.028], [4.295, 1.884, 7.129], [9.839, 3.731, 10.835], [2.595, 9.152, 6.083], [4.532, 5.652, 7.443], [8.241, 4.316, 5.135], [0.747, 9.041, 8.002], [3.457, 4.195, 10.41], [3.342, 6.113, 16.27], [8.162, 8.18, 10.373], [1.73, 8.239, 12.993], [8.18, 1.117, 6.097], [0.695, 7.567, 5.724], [9.844, 1.242, 8.106], [0.072, 10.287, 5.903], [0.232, 5.026, 5.254], [1.772, 10.114, 10.128], [2.716, 5.594, 5.668], [6.854, 4.629, 5.949], [5.634, 1.477, 6.316], [7.288, 1.22, 8.507], [5.789, 1.696, 13.256], [9.772, 1.103, 6.455], [10.054, 1.069, 11.859], [5.046, 8.304, 6.896], [3.22, 8.6, 8.626], [9.951, 7.485, 15.621], [7.721, 6.766, 9.71], [6.85, 6.189, 6.459], [1.748, 8.798, 9.248], [0.929, 5.877, 7.683], [10.278, 2.436, 5.656], [2.114, 7.372, 11.786], [7.044, 1.832, 7.011], [4.633, 2.886, 17.96], [3.487, 2.865, 21.589], [8.573, 6.064, 15.711], [2.238, 6.357, 23.175], [6.342, 4.612, 23.599], [4.391, 10.256, 17.541], [3.407, 10.019, 19.371], [1.092, 4.608, 23.602], [2.239, 2.859, 23.175], [4.689, 1.17, 19.937], [8.737, 2.859, 21.59], [5.358, 9.411, 14.123], [9.722, 6.118, 17.708], [10.15, 8.107, 22.071], [7.489, 2.86, 23.176], [1.734, 6.004, 16.555], [3.293, 2.793, 19.49], [1.094, 8.108, 23.596], [4.901, 8.111, 22.071], [6.016, 9.861, 21.786], [6.876, 10.259, 18.794], [0.875, 4.753, 18.181], [8.106, 9.017, 12.981], [1.094, 1.11, 23.598], [8.736, 6.362, 21.589], [1.554, 6.746, 18.866], [7.226, 2.679, 18.172], [5.99, 1.084, 17.598], [3.535, 4.613, 23.548], [8.736, 6.382, 19.489], [0.764, 6.356, 21.786], [2.155, 1.2, 19.435], [4.321, 8.118, 19.751], [1.853, 9.301, 18.406], [8.621, 9.645, 19.408], [9.858, 8.046, 19.99], [0.767, 2.86, 21.785], [3.485, 9.859, 21.588], [3.731, 4.809, 15.391], [10.151, 4.608, 22.072], [10.037, 4.662, 19.958], [2.198, 4.496, 19.702], [3.683, 2.957, 16.038], [5.546, 2.317, 15.845], [8.786, 1.113, 23.547], [2.238, 9.858, 23.173], [0.63, 7.972, 17.353], [1.119, 9.421, 15.93], [1.878, 4.214, 12.739], [10.152, 1.11, 22.072], [6.343, 1.11, 23.601], [7.487, 6.36, 23.174], [6.057, 4.417, 18.293], [3.536, 8.11, 23.546], [3.324, 6.289, 19.551], [3.535, 1.111, 23.541], [10.091, 3.161, 17.949], [8.783, 4.611, 23.544], [4.901, 4.611, 22.072], [9.516, 1.055, 19.739], [8.786, 8.11, 23.548], [8.735, 9.861, 21.59], [8.814, 2.992, 19.416], [6.015, 2.86, 21.787], [3.486, 6.36, 21.589], [6.344, 8.112, 23.598], [7.226, 0.335, 16.209], [0.762, 9.859, 21.786], [7.442, 7.761, 18.984], [4.903, 1.11, 22.07], [7.489, 9.86, 23.176], [6.015, 6.362, 21.784], [0.183, 2.544, 11.487], [2.182, 3.228, 17.461], [9.247, 4.28, 15.106], [7.713, 2.325, 14.996], [6.99, 5.487, 16.926], [3.558, 10.367, 12.276], [4.756, 4.672, 19.932], [6.613, 7.983, 13.837], [7.268, 7.822, 15.549], [2.483, 1.687, 15.121], [7.499, 4.725, 19.616], [0.548, 2.972, 14.176], [0.719, 0.952, 17.501], [9.905, 1.413, 15.647], [9.63, 9.43, 17.686], [2.982, 9.585, 14.674], [6.114, 7.773, 12.065], [9.184, 9.645, 15.09], [5.404, 0.001, 12.627], [5.844, 8.227, 17.347]]}, "run_times": ["melt and quench of 2 cells with the learned potential PET-MAD, 64 runs (164 atoms): 2,234 to 7,259 s each on 4 vCPUs (AMD EPYC, Intel Xeon).", "r²SCAN relaxation, 128 runs (164 atoms): 120 to 1,363 s each on 16 vCPUs (AMD EPYC, Intel Xeon).", "HSE06 single point, 4 runs (164 atoms): 431 to 812 s each on 16 vCPUs (AMD EPYC, Intel Xeon)."]}